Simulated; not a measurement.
{"step": "SiH2Cl2* → SiHCl2* + H*", "face": "Rh(111)", "about": "Part of a network of reactions for the thermal atomic layer deposition of Rh on itself. The slab was cut from the crystal at rev-vdW-DF2's lattice (a = 3.811 Å), and is 6.6 Å thick, with its lowest 50% of atoms held. In rev-vdW-DF2's tests of this slab with Cl, CO and an adatom, a finer k-mesh than the energies' moved an energy of adsorption by up to 0.01 eV (0.6%), a wider cell (where the site was the same) by 0.04 eV (2.1%), and more held layers by 0.06 eV (3.0%), where the percentages are of those energies' mean size. The clean slab has no moment in rev-vdW-DF2, but r²SCAN+rVV10 has a magnetic state that is 3 meV an atom lower, which isn't used.", "method": "Plane-wave PAW DFT in our DFT code. rev-vdW-DF2 made the structures and vibrations, from starts that learned potentials proposed, and r²SCAN+rVV10, optB88-vdW and RPBE are single points on those structures. optB88-vdW is close kin to rev-vdW-DF2, so their agreement shows little, and RPBE has no dispersion, so it binds large fragments too weakly. A star marks what is adsorbed. Each fragment is alone in its cell on a clean face, where a film that grows is crowded and rough. Energies are electronic, with no zero-point energy unless they say so. The slab is Rh64, with its lowest 32 atoms held, in a cell of 1.01 nm² by 25 Å, with a dipole correction. Its k-mesh is 2×2 shifted for structures and 3×3 shifted for energies, which are extrapolated from a Gaussian smearing of 0.2 eV. Each energy had a search for lower electronic states. rev-vdW-DF2's also tested for a magnet, and the other methods have spin only where it found one. Wavenumbers are with the slab held still, so by the reduced mass the stretch of a bond to one of its atoms is too low, by up to about half where that atom is much the lighter. Reactants and products are each at their lowest found, and apart, from runs that aren't among those timed here. For a metal complex that any cycle doses, a whole silane, H2, O2, O3 and N2O, that is only among the forms in which it lands from the gas. Free molecules and solids were relaxed in rev-vdW-DF2 too, in cells and meshes of their own, and each method has one cutoff for them and the slab. Atoms count as bonded within 1.22 times the sum of their covalent radii plus 0.1 Å, and hollows of different stacking aren't told apart.", "search": "The learned potential PET-MAD began 18 scans and 40 guesses with the bonds half made, and refined the lowest, which it also tried at 24 other places. Another learned potential climbed from 32 copies of the lowest tops. DFT tried 2 of the lowest paths, and a lower one may exist. Moves between sites and conformers are taken to be faster than the step. One calculator jumped between all these structures, which is the likely cause of any warning on its trajectory's energy.", "known_errors": ["Against 15 barriers of small molecules on Ru, Rh, Ir and NiAl, derived from measurements (three are those of functionals that match molecular beams, one of them RPBE), the mean absolute error was 0.41 eV (46% of the mean size) in rev-vdW-DF2, 0.50 (55%) in r²SCAN+rVV10, 0.35 (39%) in optB88-vdW and 0.16 (18%) in RPBE. On average rev-vdW-DF2 put the 7 from the gas 0.56 eV (77%) too low, the 5 splittings on the surface 0.29 eV (31%) too low and the 3 recombinations 0.28 eV (22%) too high. In rev-vdW-DF2, 29 differences between them of over 0.2 eV (0.87 on average) were 58% off, and 86% had the right sign. So rev-vdW-DF2 missed our pass mark (0.2 eV and 25%, with differences under 50% off and 85% right in sign). RPBE met it. Trends between faces are barely tested. No measured case had a halogen, a precursor or a large ligand, or was on Mo or a silicide.", "A random 162 steps were searched again on PET-MAD alone, about three times as hard and from another seed. In rev-vdW-DF2 its top was over 0.1 eV lower (about 14% of a typical barrier) in 24, and that much higher in 11. Only 10 of the lower ones were converged saddles that lead to the products, and those were at most 0.5 eV lower.", "As a test of the program alone, VASP made r²SCAN+rVV10 single points on the same structures for 1099 steps of smaller fragments without spin. Its barriers differed from our DFT code's by a mean 0.004 eV (0.6% of their mean size), and by at most 0.03."], "outcome": "In DFT a rough band between a minimum of the reactants and one of the products showed no saddle above both, so the top is the highest minimum on it.", "top_above_the_free_molecule_eV": {"rev-vdW-DF2": -0.32, "r²SCAN+rVV10": -0.44, "optB88-vdW": -0.42, "RPBE": 0.23, "range": "0.67 eV, 190% of their mean size (0.12 eV without RPBE)", "signs": "differ, but only by RPBE's"}, "rates": {"about": "By transition-state theory, at kT/h over the highest in free energy of the top and the two sides, with no tunnelling, diffusion or count of equivalent paths. Where two fragments meet, a constant is per site, and is to be multiplied by both coverages. The adsorbate's atoms vibrate harmonically on a rigid slab, with imaginary modes and those under 50 cm⁻¹ raised to that, which understates the entropy of what is loosely bound.", "°C": [200, 300, 400], "backward": {"rev-vdW-DF2_zero_point_change_to_the_top_eV": 0.07, "rev-vdW-DF2_prefactor_over_the_top_at_300_°C_per_s": "3.3e+14", "log10_rate_constant_per_s": {"rev-vdW-DF2": [-7.1, -3.3, -0.6], "r²SCAN+rVV10": [-10.3, -5.9, -2.8], "optB88-vdW": [-4.9, -1.5, 1.0], "RPBE": [0.3, 2.8, 4.6], "range": [10.6, 8.7, 7.4], "range_without_RPBE": [5.4, 4.4, 3.8]}}}, "in_rev-vdW-DF2": {"apart": {"SiHCl2*": "Cl to 1 Rh (×2); Si to 3 Rh", "H*": "H to 3 Rh"}, "along_the_path": {"before": {"eV_against_the_top_on_the_structures_mesh": 0.0, "parting_Si2–H4_Å": 1.48, "bonded": "no bond to the slab"}, "top": {"eV_against_the_top_on_the_structures_mesh": 0.0, "parting_Si2–H4_Å": 1.48, "bonded": "no bond to the slab"}, "after": {"eV_against_the_top_on_the_structures_mesh": -1.93, "parting_Si2–H4_Å": 2.83, "bonded": "Cl to 1 Rh (×2); Si to 3 Rh; H to 3 Rh"}}, "at_the_top": {"bonds_to_the_slab_Å": "none, and the nearest contact is 3.56 Å", "own_bonds_Å": {"Cl1–Si2": 2.06, "Si2–H3": 1.48, "Si2–H4": 1.48, "Si2–Cl5": 2.06}, "bader_charge_e": -0.02, "bader_charges_e": {"Cl1": -0.75, "Si2": 2.74, "H3": -0.63, "H4": -0.63, "Cl5": -0.75}, "work_function_eV": {"clean": 5.43, "with_it": 4.75}, "largest_move_of_a_slab_atom_Å": 0.0, "wavenumbers_cm-1": "14i 6 16 19 39 43 174 492 537 570 680 822 923 2201 2220", "structure_Å": "Cl1 0.00 0.00 3.27; Si2 -1.50 -0.81 4.43; H3 -2.15 0.30 5.18; H4 -0.90 -1.84 5.31; Cl5 -2.92 -1.71 3.24"}}, "notes": ["SiH2Cl2* has no energy, as it relaxed to SiHCl* + Cl* + H*."], "doubts": ["Some of these results are doubtful; see the notes after them."], "notes_on_the_results": {"doubts": ["On PET-MAD the molecule broke as it landed in 89 of 112 tries, so it probably also has a faster way to split than this one."]}, "run_times": ["a search for a fragment's poses with the learned potential PET-MAD (69 atoms): 464 s on 16 vCPUs (AMD EPYC).", "a search for a step's saddles with the learned potential PET-MAD (69 atoms): 1,516 s on 16 vCPUs (Intel Xeon).", "rev-vdW-DF2 search for a saddle and its ends in our DFT code, with the learned potential PET-MAD choosing the steps (69 atoms): 1,847 s on 16 vCPUs (Intel Xeon).", "rev-vdW-DF2 relaxation of a slab in our DFT code (64 atoms): 27 s on 16 vCPUs (AMD EPYC).", "rev-vdW-DF2 single point on a slab in our DFT code, with a search for lower electronic states, 3 runs (64 to 69 atoms): 18 to 279 s each on 16 vCPUs (AMD EPYC).", "r²SCAN+rVV10 single point on a slab in our DFT code, with a search for lower electronic states, 2 runs (64 to 69 atoms): 101 to 163 s each on 16 vCPUs (AMD EPYC).", "optB88-vdW single point on a slab in our DFT code, with a search for lower electronic states, 2 runs (64 to 69 atoms): 40 to 45 s each on 16 vCPUs (AMD EPYC).", "RPBE single point on a slab in our DFT code, with a search for lower electronic states, 2 runs (64 to 69 atoms): 29 to 42 s each on 16 vCPUs (AMD EPYC).", "searches for saddles and their ends with a learned potential, and not DFT (69 atoms): 26 s on one shared H100.", "rev-vdW-DF2 force constants of an adsorbate by finite differences in our DFT code (69 atoms): 859 s on 16 vCPUs (AMD EPYC)."]}